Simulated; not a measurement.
{"formula": "CaFeSi2O6", "space_group": "C2/c", "property": "Bader charges", "method": {"name": "r²SCAN+U (U = 2.5 eV on Fe), with Bader's analysis of the density", "program": "our DFT code", "known_error": "In our tests on over 100 crystals, our DFT code's and VASP's mean charges of an element differed by 0.01 e in the median, and by about 0.3 e at most, in perchlorates, where our DFT code's match a calculation with all the electrons."}, "notes": ["Sites are numbered by element in the order of the structure's list, and are given only where an element's atoms differ by 0.05 e or more.", "A Bader charge is not an oxidation state: in a salt it's usually smaller, and in an alloy it also counts how the atoms share the space.", "Our own script averages the atoms' charges, and gives any maximum of the density on a bond between two like atoms of a non-metal or metalloid to those atoms.", "The remaining notes are on the crystal's structure and ground state.", "In our tests on oxides, the gap in r²SCAN with a U missed measured ones by 0.5 eV on average, and was about as often too wide as too narrow.", "r²SCAN+U can choose the wrong magnetic order, or give one to a crystal that really has none."], "values": {"mean_charges_e": {"Ca": 1.64, "Fe": 1.52, "Si": 3.32, "O": -1.63}, "charges_of_unlike_sites_e": {"O1": -1.59, "O2": -1.61, "O3": -1.7}, "mean_basin_volumes_Å3": {"Ca": 11.7, "Fe": 9.2, "Si": 2.8, "O": 14.4}}, "structure": {"cell": {"a": 9.85, "b": 9.031, "c": 5.256, "beta": 104.67}, "sites": [["Ca", "4e", 0, 0.1999, 0.25], ["Fe", "4e", 0, 0.5911, 0.25], ["Si", "8f", 0.2118, 0.0927, 0.7658], ["O", "8f", 0.1199, 0.4085, 0.1545], ["O", "8f", 0.1359, 0.2461, 0.6751], ["O", "8f", 0.15, 0.0199, 0.0061]], "relaxed_in": "r²SCAN+U (U = 2.5 eV on Fe)", "starting_structure": "a measured one from the Crystallography Open Database"}, "ground_state": {"method": "r²SCAN+U", "program": "our DFT code", "energy_above_hull_meV_per_atom": 0, "magnetic_order": "antiferromagnetic"}, "run_times": {"this_property": ["Our DFT code, r²SCAN+U single point with Bader charges (40 atoms, 90 k-points, spin-polarised): 85 s on 16 vCPUs (AMD EPYC)."]}}